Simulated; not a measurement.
{"formula": "Fe2TiGa", "space_group": "Fm-3m", "property": "magnetocrystalline anisotropy and orbital moments", "method": {"name": "r²SCAN with spin–orbit coupling, by second variation with a local stand-in for r²SCAN's exchange–correlation kernel in the spins' response", "program": "dft", "known_error": "We haven't tested its orbital moments against measurements."}, "notes": ["Orbital moments are means over a site's atoms, within atomic spheres, in second variation, and positive where parallel to the atom's spin.", "The finest k-mesh has 729 points, with 42 empty bands and a smearing of 0.1 eV.", "The remaining notes are on the crystal's structure and ground state.", "r²SCAN puts the magnetic metals Cr, Fe and Co too low in energy beside many of their compounds, so one that has been made can seem unstable, most of all where that element is among its competing phases.", "r²SCAN can give a metal moments that are too large, or that the real one lacks, and can choose the wrong order."], "caution": "The crystal's structure or ground state is in some doubt; see the notes after the results.", "values": {"anisotropy_constant_MJ_per_m3": null, "spin_magnetisation_T": 0.8, "orbital_moments_μB": {"spins along a": {"Fe": 0.081, "Ti": -0.018, "Ga": 0.002}}}, "structure": {"cell": {"a": 5.962}, "sites": [["Fe", "8c", 0.25, 0.25, 0.25], ["Ti", "4a", 0, 0, 0], ["Ga", "4b", 0.5, 0.5, 0.5]], "relaxed_in": "r²SCAN", "starting_structure": "a measured one from the Crystallography Open Database"}, "ground_state": {"method": "r²SCAN", "program": "dft", "energy_above_hull_meV_per_atom": 103, "magnetic_order": "ferrimagnetic"}, "notes_on_the_results": {"notes": ["Spin–orbit coupling is added to the collinear state by second variation. In r²SCAN the spin moments within atomic spheres are Fe 2.54, Ti −0.93, Ga −0.03 μB.", "The crystal and its order are cubic, so to second order in the coupling no direction is favoured. The fourth-order constant that is left isn't calculated. In a metal it is usually some hundredths of a MJ/m³, but can be much more where an atom has a large orbital moment.", "The remaining notes are on the crystal's structure and ground state.", "Its volume ends 6% larger than in the measured structure from which it began, which is beyond the usual error."]}, "run_times": {"this_property": ["r²SCAN single point with force-theorem magnetic anisotropy (4 atoms, 9×9×9 k-mesh, spin-polarised): 8 s on 4 vCPUs (AMD EPYC)."]}}